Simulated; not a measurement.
{"formula": "SiO2", "space_group": "Ia-3d", "property": "relaxed structure and formation energy", "method": {"name": "r²SCAN", "program": "dft", "known_error": "On oxides and halides in our tests, it missed measured formation enthalpies by 0.07 eV per atom and volumes by 1% on average. Its competing phases and elements may have used any of our builds. Put on one zero, their energies agreed within 0.13 meV per atom in nine of ten, but about one magnetic run in fifty ended in another state."}, "notes": ["A learned potential took the relaxation's first steps, and DFT finished it. No distortion of lower symmetry was looked for, except any that an order of spins or orbitals brings, so the crystal may be unstable against one.", "The hull is built from a list of measured and predicted phases of these elements, in the same method. Most of those were relaxed by a learned potential and then loosely by DFT, which in a few left the potential's cell as it was.", "The formation energy is relative to diamond Si and O₂ molecules.", "The gap in r²SCAN is typically 20 to 30% too narrow, by our tests."], "structure": {"cell": {"a": 10.13}, "sites": [["Si", "24d", 0.375, 0, 0.25], ["O", "48g", 0.125, 0.2821, 0.9679]], "relaxed_in": "r²SCAN", "before_relaxation": {"source": "a calculated one from the Open Quantum Materials Database", "space_group": "Ia-3d", "cell": {"a": 10.067}, "sites": [["Si", "24d", 0.375, 0, 0.25], ["O", "48g", 0.125, 0.279, 0.971]]}}, "values": {"formation_energy_eV_per_atom": -3.008, "energy_above_hull_meV_per_atom": 14, "cohesive_energy_eV_per_atom": 6.46, "band_gap_eV": 6.39, "gap_is_direct": false, "least_direct_gap_eV": 6.41, "density_g_per_cm3": 2.3, "volume_Å3_per_atom": 14.44, "magnetic_order": "none", "dimensions_of_bonding": 3, "is_polar": false, "nearest_neighbours_Å": {"Si–O": 1.61}, "neighbours": {"Si": "4 O at 1.61 Å [SiO₄ tetrahedron]", "O": "2 Si at 1.61 Å (149° apart)"}, "shortest_distances_of_other_pairs_Å": {"Si–Si": 3.1}, "lowest_mixture_of_other_formulas": [{"formula": "Si6O13", "space_group": "C2/m", "share_of_atoms": 0.745, "formation_energy_eV_per_atom": -2.693, "structure_is_from": "the Materials Project"}, {"formula": "Si5O8", "space_group": "P1", "share_of_atoms": 0.255, "formation_energy_eV_per_atom": -2.453, "structure_is_from": "the Materials Project"}], "energy_above_that_mixture_meV_per_atom": -376}, "measured": ["Measured on SiO2 (phase not stated): band gap 9.0 eV (indirect).", "Measured on SiO2 (amorphous, fused silica): band gap 8.9 eV.", "Measured on SiO2 (phase not stated): cohesive energy 1864.9 kJ/mol (enthalpy of atomisation at 298 K).", "Measured on SiO2 (α-quartz, P3121): cohesive energy 6.41 eV per atom.", "Measured on SiO2 (amorphous, fused quartz fiber): density 2.2 g/cm³.", "Measured on SiO2 (phase not stated): density 2.65 g/cm³ (crystalline).", "Measured on SiO2 (α tridymite, C2/c): density 2270 kg/m³.", "Measured on SiO2 (alpha quartz, P3121): formation enthalpy -910.7 kJ/mol (single crystal, 298.15 K).", "Measured on SiO2 (quartz α): formation enthalpy -910.9 kJ/mol, or -3.1468 eV/atom.", "Measured on SiO2 (alpha quartz, P3121): formation enthalpy -910.94 kJ/mol.", "Measured on SiO2 (P42/mnm): optical gap 8.75 eV (single crystal, 290 K, optical absorption threshold).", "Measured on SiO2 (P3221): volume 12.56 Å³/atom (diffraction).", "Measured on SiO2 (P3221): volume 12.56 Å³/atom (298 K, diffraction)."], "notes_on_the_results": {"notes": ["Through its 4 O, Si shares corners with 4 Si (Si–O–Si 149°).", "The crystal lies 14 meV per atom above another structure of this formula, a measured one (COD 9005017) in space group P3_221. That structure has a formation energy of −3.021 eV per atom and 12.6 Å³ per atom, and is listed with 9 atoms in its primitive cell. On its own mesh of k-points, that structure's gap is 6.6 eV in r²SCAN.", "No moments survive from a start with parallel spins.", "The band gap is indirect, from a point near k = (0.63, 0.37, 0.33) to Γ. The least direct gap lies at Γ. Here k is in the reciprocal axes of the conventional cell."]}, "run_times": {"relaxation_and_ground_state": ["The learned potential PET-MAD, first guess at the structure, which DFT may not use (36 atoms): 10 s on 4 vCPUs (Intel Xeon).", "r²SCAN single point (36 atoms, 3×3×3 k-mesh, spin-polarised): 23 s on 4 vCPUs (Intel Xeon).", "r²SCAN single point (36 atoms, 5×5×5 k-mesh): 8 s on 16 vCPUs (Intel Xeon).", "r²SCAN relaxation (36 atoms, 3×3×3 k-mesh, 4 steps): 6 s on 16 vCPUs (Intel Xeon).", "r²SCAN single point with band energies, 4 runs (36 atoms, 3×3×3 k-mesh): from 5 s (bands at 22 k-points) to 12 s (bands at 19 k-points) on 16 vCPUs, summing to 37 s.", "Together these used 16 vCPU-minutes."]}}